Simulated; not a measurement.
{"formula": "Ni2Sc2O7", "space_group": "Fd-3m", "property": "surface energy and band edges", "of": {"face": "(1 0 0)", "termination": "half a plane of Ni2Sc2, with O at 0.80 Å beneath it as cut"}, "method": {"name": "r²SCAN+U (U = 2.4 eV on Ni) on a slab, with HSE06 for the band edges that are marked so", "program": "dft", "known_error": "In our tests on ten faces, ionisation energies were on average 0.4 eV off in HSE06 and 0.8 in r²SCAN, and up to 1.1 and 1.7 too low (MgO), and seven faces' affinities 0.3 and 0.4 eV off on average, and up to 0.9 and 1.2; the surface energy is untested. No slab in those tests had a U."}, "notes": ["The slab has no spin, so any moment that Ni would take up at the face is left out.", "The band edges given are the crystal's own.", "The surface stress is rough: in our test on one face of a metal, it went from 0.8 to 1.9 N/m with the mesh and the thickness.", "The cut leaves half of one plane on each side, and a face that ends in a whole plane can have very different values.", "The cut breaks 17.9 Sc–O (2.05 to 2.29 Å) and 13.4 Ni–O (1.85 Å) bonds per nm², for the two new faces together.", "With a U, the d or f electrons at a face may have several states, and no other was sought.", "The slab is bare and stoichiometric. A learned potential (PET-OMat) chose its cut and starting positions, from which r²SCAN+U relaxed it, with its middle held. A reconstruction may have been missed.", "The remaining notes are on the crystal's structure and ground state.", "In a compound of low-spin Fe, Co or Ni without moments, the gap in r²SCAN+U can be too wide as well as too narrow."], "caution": "Some of these results are doubtful; see the notes after them.", "structure": {"origin_choice": 2, "cell": {"a": 9.452}, "sites": [["Ni", "16c", 0, 0, 0], ["Sc", "16d", 0.5, 0.5, 0.5], ["O", "8b", 0.375, 0.375, 0.375], ["O", "48f", 0.3351, 0.125, 0.125]], "relaxed_in": "r²SCAN+U (U = 2.4 eV on Ni)", "starting_structure": "a guess, made by putting other elements into another crystal's structure, and relaxing or resizing it with learned potentials", "slab": {"atoms": 110, "thickness_A": 23.6, "surface_cell": {"a": 6.68, "b": 6.68, "gamma": 90.0}}}, "values": {"surface_energy_J_per_m2": 2.72, "ionisation_energy_eV": 7.23, "electron_affinity_eV": 6.22, "ionisation_energy_hse06_eV": 7.86, "electron_affinity_hse06_eV": 5.87, "work_function_eV": 6.29, "gap_at_face_eV": 0.0, "tensile_surface_stress_averaged_over_directions_N_per_m": 1.4, "outer_atoms_move_out_from_slab_middle_A": {"Ni": 0.41, "Sc": -0.18}}, "ground_state": {"method": "r²SCAN+U", "program": "dft", "energy_above_hull_meV_per_atom": 43, "magnetic_order": "none"}, "notes_on_the_results": {"notes": ["Relaxing forms new O–O bonds of 1.42 Å.", "It moves O atoms by up to 1.9 Å, so the values are of a face that has rearranged, and may no longer end as it was cut.", "The face has states of its own at the Fermi level. Moments or a larger reconstruction could open a gap and lower the energy.", "The band edges in HSE06 rest on its gap for the crystal, of 2.00 eV. If this gap lies between the filled and the empty d levels of Ni, HSE06 may overstate it, since in pyrite it sets such levels over 1 eV farther apart than GW does (Zhang and Jiang, 2021, Front. Chem. 9, 747972).", "HSE06 was run on a mesh that is coarse for a slab with no gap, so its band edges are less sure."]}, "run_times": {"this_property": ["The learned potential PET-OMat, first guess at the structure, which DFT may not use (22 atoms): 14 s on 4 vCPUs (AMD EPYC).", "The learned potential PET-OMat, screening and relaxations of candidate slabs, 5 runs: from 1.7 min (at most 128 atoms, 1 face) to 11 min (at most 200 atoms, 2 faces) on 16 vCPUs (AMD EPYC), summing to 24 min.", "r²SCAN+U single point, 6 runs: from 12 s (22 atoms, 45 k-points) to 50 s (66 atoms, 9 k-points, cell with vacuum) on 4 vCPUs (AMD EPYC), summing to 3.2 min.", "r²SCAN+U single point, 17 runs: from 17 s (66 atoms, 9 k-points, cell with vacuum) to 17 min (176 atoms, 36 k-points, cell with vacuum) on 16 vCPUs (AMD EPYC), summing to 62 min.", "r²SCAN+U relaxation in a fixed cell, 5 runs (cell with vacuum): from 54 s (66 atoms, 9 k-points, 9 steps) to 4.2 min (110 atoms, 36 k-points, 6 steps) on 16 vCPUs (AMD EPYC), summing to 9.8 min.", "r²SCAN+U single point with band energies, 2 runs (cell with vacuum): 2.9 min (132 atoms, 15 k-points, bands at 14 k-points) and 5.4 min (110 atoms, 81 k-points, bands at 16 k-points) on 16 vCPUs (AMD EPYC).", "r²SCAN+U single point with band energies, 2 runs (22 atoms, bands at 1 k-point): 6 s (3×3×3 k-mesh) and 9 s (4×4×4 k-mesh) on 4 vCPUs (AMD EPYC).", "HSE06 single point, 3 runs: from 19 s (22 atoms, 4×4×4 k-mesh) to 4.1 min (88 atoms, 6 k-points, cell with vacuum) on 16 vCPUs (AMD EPYC), summing to 7.0 min.", "Together these used 30 vCPU-hours.", "These runs were for 6 cuts of its faces together."]}}